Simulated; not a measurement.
{"formula": "Gd5Pt2In4", "space_group": "Pbam", "property": "Bader charges", "method": {"name": "r²SCAN, with Bader's analysis of the density", "program": "our DFT code", "known_error": "In our tests on over 100 crystals, our DFT code's and VASP's mean charges of an element differed by 0.01 e in the median, and by about 0.3 e at most, in perchlorates, where our DFT code's match a calculation with all the electrons."}, "notes": ["Sites are numbered by element in the order of the structure's list, and are given only where an element's atoms differ by 0.05 e or more.", "A Bader charge is not an oxidation state: in a salt it's usually smaller, and in an alloy it also counts how the atoms share the space.", "Our own script averages the atoms' charges, and gives any maximum of the density on a bond between two like atoms of a non-metal or metalloid to those atoms.", "Electrons between the atoms, as in an electride, count as an atom's unless the density has a maximum there.", "The values leave out spin–orbit coupling.", "The remaining notes are on the crystal's structure and ground state.", "r²SCAN can choose the wrong magnetic order in a metal."], "caution": "The crystal's structure or ground state is in some doubt; see the notes after the results.", "values": {"mean_charges_e": {"Gd": 1.37, "Pt": -1.77, "In": -0.83}, "charges_of_unlike_sites_e": {"Gd1": 1.12, "Gd2": 1.32, "Gd3": 1.54, "In1": -0.72, "In2": -0.94}, "mean_basin_volumes_Å3": {"Gd": 19.4, "Pt": 27.6, "In": 30.3}}, "structure": {"cell": {"a": 8.1, "b": 18.402, "c": 3.671}, "sites": [["Gd", "2a", 0, 0, 0], ["Gd", "4g", 0.1224, 0.4174, 0], ["Gd", "4g", 0.2472, 0.2225, 0], ["Pt", "4h", 0.0261, 0.3047, 0.5], ["In", "4h", 0.0675, 0.8505, 0.5], ["In", "4h", 0.2086, 0.57, 0.5]], "relaxed_in": "r²SCAN", "starting_structure": "a calculated one from the Open Quantum Materials Database"}, "ground_state": {"method": "r²SCAN", "program": "our DFT code", "energy_above_hull_meV_per_atom": 0, "magnetic_order": "ferrimagnetic", "kind_of_order_is_decided_in_this_method": false}, "notes_on_the_results": {"notes": ["The remaining notes are on the crystal's structure and ground state.", "The magnetic order is undecided, since the lowest states are too close to rank with confidence."]}, "run_times": {"this_property": ["Our DFT code, r²SCAN single point with Bader charges (22 atoms, 160 k-points, spin-polarised): 3.9 min on 16 vCPUs (AMD EPYC)."]}}